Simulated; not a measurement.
{"formula": "CaAgSF", "space_group": "P4/nmm", "property": "refractive index and optical absorption", "method": {"name": "r²SCAN by independent particles, moved to HSE06's gap, without excitons, local fields, phonons or spin–orbit coupling", "program": "dft", "known_error": "In our tests on 54 crystals with direct gaps over 1.2 eV, it missed the refractive index measured below the gap by 3% on average, while Abbe numbers were about a quarter too high, and absorption near the edge was often only half the measured."}, "notes": ["The onsets share the error of HSE06's gap. In our tests on 80 compounds of Cu or Ag, HSE06 missed the measured gap by 0.35 eV on average, and was usually too narrow.", "The remaining notes are on the crystal's structure and ground state.", "r²SCAN puts Cu's and Ag's filled d levels too high, so such a compound's gap is typically 0.6 to 1.1 eV too narrow, and can close."], "structure": {"origin_choice": 2, "cell": {"a": 3.913, "c": 8.941}, "sites": [["Ag", "2a", 0.75, 0.25, 0], ["Ca", "2c", 0.25, 0.25, 0.3554], ["S", "2c", 0.25, 0.25, 0.7931], ["F", "2b", 0.75, 0.25, 0.5]], "relaxed_in": "r²SCAN", "starting_structure": "a calculated one from the Alexandria database"}, "values": {"refractive_index_at_long_wavelengths": 2.27, "electronic_permittivity": 5.13, "refractive_index_at_589_nm": 2.42, "refractive_index_at_589_nm_by_polarisation": {"across c": 2.43, "along c": 2.4}, "birefringence_at_long_wavelengths": 0.017, "birefringence_at_589_nm": 0.027, "abbe_number": null, "onset_of_direct_absorption_at_1_per_μm_eV": 2.34, "onset_above_band_gap_eV": 0.03, "onset_of_direct_absorption_at_10_per_μm_eV": 3.91, "direct_absorption_at_589_nm_per_μm": 0, "efficiency_of_an_ideal_solar_cell_0.5_μm_thick_by_direct_absorption_percent": 15.0}, "ground_state": {"method": "r²SCAN", "program": "dft", "energy_above_hull_meV_per_atom": 39, "magnetic_order": "none"}, "notes_on_the_results": {"notes": ["Every transition is moved up by 0.60 eV, which makes the least direct gap 2.32 eV, as in HSE06. That is also its band gap.", "The transition across r²SCAN's least direct gap, at Γ, is allowed: its Kane energy 2|p|²/m is 1.84 eV, as a mean over polarisations (2.8 across c and 0.00 along c). That is summed over the 2 transitions within about 0.03 eV of the lowest.", "Some polarisation reaches 1 per μm at 2.33 eV, and at 3.36 eV all of them do, a spread of 1.03 eV. By axis, it is first reached at 2.33 eV across c and 3.36 eV along c.", "Up to 9 eV, the mean ε₂, smoothed by 0.1 eV, has peaks of 7.5 at 5.9 eV, 6.8 at 6.7 eV and 6.6 at 7.7 eV.", "The mean index rises by 0.1463 from 656 to 486 nm, for an Abbe number of 9.7, which doesn't count, since the crystal absorbs at or near those wavelengths.", "Sunlight (AM1.5G) offers 8.7 mA/cm² above the band gap of 2.32 eV, of which a film 500 nm thick on a mirror, with no reflection at its front, absorbs 8.1. With only the radiative loss of a perfect absorber with that gap, a film's efficiency would be 15.0%."]}, "run_times": {"this_property": ["HSE06 single point (8 atoms, 64 k-points): 10 s on 16 vCPUs (AMD EPYC).", "r²SCAN single point with independent-particle optics (8 atoms, 128 k-points, 81 bands, k·p interpolation between the k-points): 39 s on 4 vCPUs (AMD EPYC).", "r²SCAN single point with independent-particle optics (8 atoms, 128 k-points, 1 k-point for the optics, 23 empty bands): 8 s on 4 vCPUs (AMD EPYC).", "Together these used 5.8 vCPU-minutes."]}}